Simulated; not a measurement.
{"property": "hyperfine couplings of a paramagnetic defect, as ESR and ENDOR would see them", "host": "Hf₀.₅Zr₀.₅O₂ in hafnia's polar orthorhombic form, with Hf and Zr in alternate (001) planes", "formula": "HfZrO4", "defect": "Sc on a site of Hf next to Sc on a site of Hf", "symbol": "Sc_Hf–Sc_Hf", "charge": -1, "spin_S": "1/2", "method": "Every coupling is calculated by DFT, and not measured, in the plane-wave PAW program VASP 6.6.1 (a patched build), with the tensors as in Szász, Hornos, Marsman and Gali (Phys. Rev. B 88, 075202). Each is under its method's name: the screened hybrid HSE06; DD-PBE0, an unscreened hybrid with a share of 1/ε∞ = 0.205 of exact exchange (with ε∞ from r²SCAN in our DFT code); the meta-GGA r²SCAN; or the GGA PBEsol. With less exact exchange a trapped carrier tends to spread further. The cell has 144 sites, on r²SCAN's lattice from our DFT code, with the Γ point alone, a cutoff of 400 eV and the PAW files Hf_sv, O, Sc_sv and Zr_sv_GW. The starting structure and the spin came from an earlier search over sites, shapes and spins, in r²SCAN and HSE06 in our DFT code. HSE06 relaxed it at that spin, aiming at forces under 0.05 eV/Å. Each method was then made self-consistent at that one structure and spin, from HSE06's orbitals. The contact term includes VASP's perturbative term for the core's polarisation at O and Sc, which VASP finds with a GGA's potential in every method. It leaves out the frozen core's polarisation at Hf and Zr. No quadrupole coupling is given for Hf, as the field gradient there depends too much on the PAW file or on spin–orbit coupling. The calculation is scalar-relativistic, with no spin–orbit coupling, and so has no g shift and no orbital term. It has no vibrations either. Nuclear spins, moments and abundances are from EasySpin's table, after Stone (IAEA INDC(NDS)-0658 and 0650).", "lab_check": "For nuclei other than transition-metal guests' own, the method passed its check against 73 measured couplings of 45 centres: HSE06's median error in a coupling's size was 7%, with 65 within 30%. DD-PBE0's was 7%, r²SCAN's 10% and PBEsol's 19%. HSE06's median error in 16 measured quadrupole couplings' sizes was 8%, and 58 of 71 centres had the point group of their source's model. Signs weren't checked, and many of the measured values were read from abstracts or from others' tables. Another 8 measured centres have no finished calculation.", "known_error": "In tests in HSE06 on a few centres, the largest coupling of the atom with the most spin changed by up to 7% in a cell twice as large (5 centres, in SiC, AlN, Si₃N₄ and HfO₂), by up to 3% with a higher cutoff and finer grids (9 centres), and by under 1% when relaxed further (10). In the first two of those tests, weaker couplings changed by up to 11% and 6%. All of those were at the Γ point. For five more centres in smaller cells of InGaZnO₄, In₂O₃ and ZnO, three of them at a mean-value point, the higher cutoff and finer grids changed none by over 4%. In narrower gaps the spin reaches further, and the errors are larger: for Se⁺ in Si, in PBEsol, 512 sites on a mesh changed the nearest Si's coupling by about 20%, and a weaker one by over a factor of two. Each PAW file was tested on a few small radicals or free ions, against all-electron X2C in PySCF in the same functional, with the coupling's operator by our own code. Each isotope below has VASP's error in a for the worst test with s-like spin, and for the worst with pure p or d spin, whose a comes from polarisation alone, where there was such a test. Those errors are percentages of the all-electron HSE06 value, and a positive one lies on the side away from zero. With p or d spin, much of r²SCAN's and PBEsol's difference from HSE06 in a is this error in the core's treatment, so b and the atoms' spins compare the functionals more fairly. The field gradients weren't tested in that way. Quadrupole couplings of B, Zn, Ga, Ge and In may be somewhat off. Searching 61 defects again, with three times the random moves, found a lower state at 7 of their 183 stable charges (4%).", "definitions": "Couplings are for H = S·A·I, with the state's whole spin S, and include the sign of the isotope's magnetic moment. The isotropic part a is the contact term. The axial part b is half of the dipolar principal value of largest size, so an axial tensor has a + 2b along its axis and a − b across it. At g = 2, 28.0 MHz splits a line by 1 mT. Vzz is the electric field gradient's principal value of largest size, and η is |Vxx − Vyy|/|Vzz|. In the methods other than HSE06, b and Vzz are from the principal values whose axes lie nearest to HSE06's. An atom's spin is the net spin, in electrons, of all the space that is nearer to it than to any other atom, so a vacancy's is shared among its neighbours. The parts by angular momentum are those within its PAW sphere, which misses much of a diffuse orbital and can take in some of a neighbour's. Places are in Å from the defect's middle. They and the axes are in the Cartesian frame of the primitive cell below. A small v is a vacancy.", "notes": ["In the search this charge was never the lowest, at any Fermi level in the gap, so it would be seen only out of equilibrium, as after light or irradiation.", "A small a of Zr is rough, and wasn't used in finding the point group. The couplings were calculated with VASP's fine grid doubled. "], "structure_in_HSE06": {"in_words": "One Sc lies on a 7-fold site of Hf, with 7 O at 2.11 to 2.31 Å. One Sc lies on a 7-fold site of Hf, with 7 O at 2.06 to 2.30 Å. Those two atoms are 3.97 Å apart.", "atoms_as_element_x_y_z_spin": ["Sc 1.37 -1.43 0.00 -0.01", "Sc -1.37 1.43 0.00 -0.01", "O -2.16 -0.30 -0.80 0.07", "O -2.74 2.41 1.22 0.00", "O -0.08 -2.34 1.22 0.00", "O 2.41 -2.73 -1.33 0.00", "O 0.40 0.30 -0.81 0.84", "O 2.58 -2.71 1.23 0.00", "O 1.85 -0.31 1.78 0.01", "O 3.02 -0.28 -0.80 0.04", "O -0.79 0.39 1.82 0.00", "O -0.25 2.74 -1.35 0.00", "O -0.07 2.76 1.21 0.00", "O -2.95 2.43 -1.33 0.00", "O -0.28 -2.33 -1.34 0.02"]}, "spin_on_all_atoms_by_element": {"HSE06": {"Hf": 0.0, "O": 1.04, "Sc": -0.02, "Zr": -0.02}, "DD-PBE0": {"Hf": 0.0, "O": 1.04, "Sc": -0.02, "Zr": -0.02}, "r²SCAN": {"Hf": 0.0, "O": 1.04, "Sc": -0.02, "Zr": -0.02}, "PBEsol": {"Hf": 0.0, "O": 1.04, "Sc": -0.02, "Zr": -0.02}}, "isotopes": {"⁴⁵Sc": {"I": "7/2", "γ/2π_MHz/T": 10.359, "Q_barn": -0.22, "natural_abundance_percent": 100.0, "tests_on_radicals": {"with pure d spin": {"all_electron_a_in_HSE06_MHz": -230, "VASP's_error_percent": {"HSE06": 3, "r²SCAN": -24, "PBEsol": 4}}, "with s-like spin": {"all_electron_a_in_HSE06_MHz": 1569, "VASP's_error_percent": {"HSE06": -4, "r²SCAN": 1, "PBEsol": -4}}, "VASP's_error_in_b_in_HSE06_percent": 13}}, "¹⁷O": {"I": "5/2", "γ/2π_MHz/T": -5.774, "Q_barn": -0.0256, "natural_abundance_percent": 0.038, "tests_on_radicals": {"with s-like spin": {"all_electron_a_in_HSE06_MHz": -275, "VASP's_error_percent": {"HSE06": 3, "r²SCAN": 15, "PBEsol": 6}}, "with pure p spin": {"all_electron_a_in_HSE06_MHz": -58.8, "VASP's_error_percent": {"HSE06": 5, "r²SCAN": 69, "PBEsol": 19}}, "VASP's_error_in_b_in_HSE06_percent": 2}}, "⁹¹Zr": {"I": "5/2", "γ/2π_MHz/T": -3.975, "Q_barn": -0.176, "natural_abundance_percent": 11.22, "tests_on_radicals": {"with pure d spin": {"all_electron_a_in_HSE06_MHz": 241, "VASP's_error_percent": {"HSE06": 16, "r²SCAN": 58}}, "with s-like spin": {"all_electron_a_in_HSE06_MHz": -255, "VASP's_error_percent": {"HSE06": -12, "r²SCAN": -9, "PBEsol": -10}}, "VASP's_error_in_b_in_HSE06_percent": 0}}, "¹⁷⁷Hf": {"I": "7/2", "γ/2π_MHz/T": 1.728, "Q_barn": 3.37, "natural_abundance_percent": 18.6, "tests_on_radicals": {"with pure d spin": "none", "with s-like spin": {"all_electron_a_in_HSE06_MHz": 511, "VASP's_error_percent": {"HSE06": 10, "r²SCAN": 10, "PBEsol": 12}}, "VASP's_error_in_b_in_HSE06_percent": -7}}}, "about_the_shells": "No symmetry was imposed on the runs. The approximate point group has those of the crystal's operations that keep the nearby atoms within 0.07 Å (0.2 Å in a flexible network, if its bonds match), and the main spins and their couplings within 15%, in HSE06 or on a mesh if one was run. Spins and tensors are averaged over it, since the supercell and its k-point often have less symmetry than the defect. Where they split like nuclei by more than that, the group found is too low. A shell is the nuclei of one element that lie about as far from the defect's middle and whose principal values match within about 5% of the largest, by symmetry or by chance. Its values are their mean, and its place, neighbours and axis are those of one of them. Only the defect's own atoms, those with the most spin and the most strongly coupled are given, and none that lies nearly as close to the defect's image in the next cell. The values are for one frozen structure, whose spin can be gathered on fewer atoms than ESR finds. A real centre that hops or tunnels between like distortions shows their average, and one on another of the host's sites may differ.", "approximate_point_group": "C1", "shells": [{"nucleus": "⁴⁵Sc", "count": 1, "role": "the defect's own", "place_Å": "1.37 -1.43 0.00", "from_the_nearest_atom_with_the_most_spin_Å": 2.15, "neighbours": "7 O at 2.11 to 2.31 Å", "spin_on_each_atom": {"HSE06": -0.011, "DD-PBE0": -0.011, "r²SCAN": -0.013, "PBEsol": -0.011}, "spin_in_its_sphere_in_HSE06": {"s": -0.002, "p": -0.003, "d": -0.011}, "isotropic_a_MHz": {"HSE06": -16.1, "DD-PBE0": -15.3, "r²SCAN": -18.3, "PBEsol": -11.7}, "core's_part_of_a_in_HSE06_MHz": 1.55, "axial_b_MHz": {"HSE06": -0.3, "DD-PBE0": -0.31, "r²SCAN": -0.27, "PBEsol": -0.26}, "principal_values_in_HSE06_MHz": [-16.7, -15.9, -15.6], "axis_of_b_in_HSE06": "0.91 0.28 0.32", "quadrupole_coupling_eQVzz/h_MHz": {"HSE06": -8.88, "DD-PBE0": -9.05, "r²SCAN": -9.64, "PBEsol": -10.1}, "η_in_HSE06": 0.95}, {"nucleus": "⁴⁵Sc", "count": 1, "role": "the defect's own", "place_Å": "-1.37 1.43 0.00", "from_the_nearest_atom_with_the_most_spin_Å": 2.25, "neighbours": "7 O at 2.06 to 2.30 Å", "spin_on_each_atom": {"HSE06": -0.01, "DD-PBE0": -0.01, "r²SCAN": -0.011, "PBEsol": -0.009}, "spin_in_its_sphere_in_HSE06": {"s": -0.001, "p": -0.002, "d": -0.01}, "isotropic_a_MHz": {"HSE06": -11.2, "DD-PBE0": -10.8, "r²SCAN": -13.1, "PBEsol": -8.7}, "core's_part_of_a_in_HSE06_MHz": 1.35, "axial_b_MHz": {"HSE06": 0.47, "DD-PBE0": 0.5, "r²SCAN": 0.51, "PBEsol": 0.63}, "principal_values_in_HSE06_MHz": [-11.9, -11.4, -10.3], "axis_of_b_in_HSE06": "0.74 -0.06 -0.67", "quadrupole_coupling_eQVzz/h_MHz": {"HSE06": 14.1, "DD-PBE0": 14.1, "r²SCAN": 14.2, "PBEsol": 13.8}, "η_in_HSE06": 0.43}, {"nucleus": "¹⁷O", "count": 1, "role": "the one with the most spin in HSE06", "place_Å": "0.40 0.30 -0.81", "neighbours": "2 Sc at 2.15 to 2.25 Å and 1 Zr at 2.25 Å", "spin_on_each_atom": {"HSE06": 0.841, "DD-PBE0": 0.817, "r²SCAN": 0.753, "PBEsol": 0.591}, "spin_in_its_sphere_in_HSE06": {"s": 0.012, "p": 0.673}, "isotropic_a_MHz": {"HSE06": -45.6, "DD-PBE0": -41.9, "r²SCAN": -89.4, "PBEsol": -22.5}, "core's_part_of_a_in_HSE06_MHz": 106, "axial_b_MHz": {"HSE06": -124, "DD-PBE0": -121, "r²SCAN": -113, "PBEsol": -86.5}, "principal_values_in_HSE06_MHz": [-294, 79.2, 78.2], "axis_of_b_in_HSE06": "0.76 0.54 0.37", "quadrupole_coupling_eQVzz/h_MHz": {"HSE06": -14.5, "DD-PBE0": -14.1, "r²SCAN": -12.8, "PBEsol": -9.25}, "η_in_HSE06": 0.1}, {"nucleus": "¹⁷O", "count": 1, "place_Å": "-2.16 -0.30 -0.80", "from_the_nearest_atom_with_the_most_spin_Å": 2.63, "neighbours": "1 Sc at 2.06 Å, 1 Zr at 2.11 Å and 1 Hf at 2.16 Å", "spin_on_each_atom": {"HSE06": 0.068, "DD-PBE0": 0.077, "r²SCAN": 0.095, "PBEsol": 0.123}, "spin_in_its_sphere_in_HSE06": {"s": 0.002, "p": 0.062}, "isotropic_a_MHz": {"HSE06": -13.7, "DD-PBE0": -13.2, "r²SCAN": -18.3, "PBEsol": -9.98}, "core's_part_of_a_in_HSE06_MHz": 9.98, "axial_b_MHz": {"HSE06": -11.9, "DD-PBE0": -13.2, "r²SCAN": -15.8, "PBEsol": -19.0}, "principal_values_in_HSE06_MHz": [-37.4, -1.93, -1.69], "axis_of_b_in_HSE06": "1.00 0.01 0.03", "quadrupole_coupling_eQVzz/h_MHz": {"HSE06": 1.67, "DD-PBE0": 1.68, "r²SCAN": 1.67, "PBEsol": 1.69}, "η_in_HSE06": 0.67}, {"nucleus": "¹⁷O", "count": 1, "place_Å": "3.02 -0.28 -0.80", "from_the_nearest_atom_with_the_most_spin_Å": 2.68, "neighbours": "1 Hf at 2.02 Å, 1 Zr at 2.12 Å and 1 Sc at 2.16 Å", "spin_on_each_atom": {"HSE06": 0.037, "DD-PBE0": 0.043, "r²SCAN": 0.059, "PBEsol": 0.087}, "spin_in_its_sphere_in_HSE06": {"s": 0.001, "p": 0.034}, "isotropic_a_MHz": {"HSE06": -6.27, "DD-PBE0": -6.15, "r²SCAN": -9.73, "PBEsol": -5.29}, "core's_part_of_a_in_HSE06_MHz": 5.51, "axial_b_MHz": {"HSE06": -6.75, "DD-PBE0": -7.62, "r²SCAN": -10.1, "PBEsol": -13.5}, "principal_values_in_HSE06_MHz": [-19.8, 0.59, 0.37], "axis_of_b_in_HSE06": "0.91 -0.41 0.05", "quadrupole_coupling_eQVzz/h_MHz": {"HSE06": 0.92, "DD-PBE0": 0.83, "r²SCAN": 0.71, "PBEsol": 0.8}, "η_in_HSE06": 0.97}, {"nucleus": "¹⁷O", "count": 1, "place_Å": "-0.77 0.39 -3.33", "from_the_nearest_atom_with_the_most_spin_Å": 2.77, "neighbours": "2 Zr at 2.04 to 2.14 Å and 1 Hf at 2.15 Å", "spin_on_each_atom": {"HSE06": 0.023, "DD-PBE0": 0.024, "r²SCAN": 0.026, "PBEsol": 0.029}, "spin_in_its_sphere_in_HSE06": {"s": 0.001, "p": 0.022}, "isotropic_a_MHz": {"HSE06": -5.37, "DD-PBE0": -5.07, "r²SCAN": -6.09, "PBEsol": -3.73}, "core's_part_of_a_in_HSE06_MHz": 3.47, "axial_b_MHz": {"HSE06": -4.42, "DD-PBE0": -4.6, "r²SCAN": -4.88, "PBEsol": -4.82}, "principal_values_in_HSE06_MHz": [-14.2, -1.01, -0.9], "axis_of_b_in_HSE06": "0.38 0.03 0.93", "quadrupole_coupling_eQVzz/h_MHz": {"HSE06": 2.15, "DD-PBE0": 2.1, "r²SCAN": 1.99, "PBEsol": 1.82}, "η_in_HSE06": 0.79}, {"nucleus": "⁹¹Zr", "count": 1, "place_Å": "0.99 1.43 -2.67", "from_the_nearest_atom_with_the_most_spin_Å": 2.25, "neighbours": "7 O at 2.04 to 2.25 Å", "spin_on_each_atom": {"HSE06": -0.01, "DD-PBE0": -0.01, "r²SCAN": -0.011, "PBEsol": -0.009}, "spin_in_its_sphere_in_HSE06": {"s": -0.002, "d": -0.008}, "isotropic_a_MHz": {"HSE06": 9.58, "DD-PBE0": 8.4, "r²SCAN": 7.94, "PBEsol": 6.61}, "axial_b_MHz": {"HSE06": 0.25, "DD-PBE0": 0.28, "r²SCAN": 0.31, "PBEsol": 0.35}, "principal_values_in_HSE06_MHz": [10.1, 9.39, 9.26], "axis_of_b_in_HSE06": "0.91 0.31 0.27", "quadrupole_coupling_eQVzz/h_MHz": {"HSE06": -32.8, "DD-PBE0": -32.2, "r²SCAN": -30.2, "PBEsol": -27.4}, "η_in_HSE06": 0.31}, {"nucleus": "¹⁷⁷Hf", "count": 1, "place_Å": "-3.92 -1.30 -0.05", "from_the_nearest_atom_with_the_most_spin_Å": 4.67, "neighbours": "7 O at 2.03 to 2.28 Å", "spin_on_each_atom": {"HSE06": 0.001, "DD-PBE0": 0.001, "r²SCAN": 0.001, "PBEsol": 0.001}, "spin_in_its_sphere_in_HSE06": {"p": 0.001}, "isotropic_a_MHz": {"HSE06": 4.56, "DD-PBE0": 4.82, "r²SCAN": 5.01, "PBEsol": 3.82}, "axial_b_MHz": {"HSE06": 1.04, "DD-PBE0": 1.16, "r²SCAN": 1.33, "PBEsol": 1.6}, "principal_values_in_HSE06_MHz": [6.65, 3.54, 3.49], "axis_of_b_in_HSE06": "0.77 0.43 -0.46"}], "agreement_between_methods": {"about": "Each is against HSE06. The overlap is 1 − Σ|s − s′|/Σ(|s| + |s′|) over all atoms, and is 1 where their spins are the same. The counts and the mean are over the shells above that have a principal value of 5 MHz or more in HSE06, and the mean is of the changes' sizes, in the principal value whose axis lies nearest to that of HSE06's largest. DD-PBE0 has nearly HSE06's share of exact exchange in this host, so their agreement is little test.", "DD-PBE0": {"overlap_of_the_atoms'_spins": 0.98, "shells_with_the_same_sign_of_a": "8 of 8", "same_strongest_shell": true, "mean_change_in_the_largest_principal_value_percent": 5}, "r²SCAN": {"overlap_of_the_atoms'_spins": 0.91, "shells_with_the_same_sign_of_a": "8 of 8", "same_strongest_shell": true, "mean_change_in_the_largest_principal_value_percent": 20}, "PBEsol": {"overlap_of_the_atoms'_spins": 0.76, "shells_with_the_same_sign_of_a": "8 of 8", "same_strongest_shell": true, "mean_change_in_the_largest_principal_value_percent": 26}}, "host_crystal": {"space_group": "Pc", "primitive_cell_Å": ["0.0000 5.0511 0.0000", "-0.0077 0.0000 5.0781", "5.2654 0.0000 -0.0080"], "supercell_matrix": [[-2, 1, -1], [1, -2, -1], [-1, -2, 1]], "nearest_image_Å": 12.5}, "run_times": ["a rough start in PBEsol or PBEsol+U, an HSE06 relaxation, and the couplings in HSE06 and then in the three other methods, in VASP (144 atoms): 9,502 s on 16 vCPUs (AMD EPYC)."]}